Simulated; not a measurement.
{"material": "amorphous SiO₂/largely crystalline HfO₂ with an oxide layer of 75% Ba and 25% Sr", "family": "dipole layers between amorphous silica and largely crystalline hafnia", "design": {"dopant": "Sr", "codopant": "Ba", "share": 75}, "added_cations_1e14_per_cm2": {"Ba": 5.44, "Sr": 1.81}, "method": "Learned potentials made this structure. NEP89 quenched the two films, and PET-MAD relaxed them, and then, with every mass set to 25 u, melted the middle of the stack at 5000 K, held it at 3200 K for 4.5 ps, cooled it to 1400 K in 9 ps and then to 100 K, and relaxed it. r²SCAN at 500 eV (PAW, Γ point, dipole correction) then relaxed it for up to 12 steps, towards 0.12 eV/Å. Atoms tagged 0 stayed where the potentials put them, and those tagged 2 moved as one body. The undoped stacks' and crystalline oxides' values were calculated beforehand in the DFT code, with the same PAW files. A threshold shift is the vacuum step of a blank, which is the same stack with a layer of HfO₂, less this stack's.", "check_against_measurements": "This method missed its check: for six elements, differences between mean shifts were 0.32 V off, where 0.25 was allowed and predicting no change gives 0.44. That supports a large change's direction, and not its size. The other quantities are unchecked. No measured shift was compared for Ba. Measured with Sr alone, in other stacks: the most negative of five caps of unknown dose (Kirsch et al., Applied Physics Letters, 2008), whose shifts were 0.25 to 0.6 V in size (Sivasubramani et al., VLSI Symposium 2007).", "limits": "There is no silicon channel, gate metal or fixed charge, and the layer was put at the interface by hand. The potentials have no explicit long-range electrostatics. PET-MAD's energies favour large dipoles more than r²SCAN's do, so it probably exaggerates differences between layers. The slab's free faces can set its gap. The melt's height is fixed by an assumed volume for each oxide, which the added thickness mostly repeats.", "note": "This is one small glass. Its step scatters from glass to glass by 0.6 to 1.2 V, depending on the layer, so only the mean of many is a prediction. A state's shares are as the DFT code divides it among the atoms, and another division would give other shares.", "zero_of_the_shifts": "The blank only adds HfO₂ to HfO₂, which should shift nothing, yet its vacuum step lies 0.26 ± 0.05 V from that of the stack with no layer, for an unknown cause. So the zero of these shifts is unsure by about that much, and those from the blank were mostly more negative than the measured ones.", "threshold_shift_of_all_cells_V": {"mean": -1.369, "standard_error": 0.078, "cells": 128, "mean_from_the_stack_with_no_layer": -1.104}, "r2SCAN": {"vacuum_step_hafnia_less_silica_eV": -0.049, "slab_gap_eV": 3.954, "highest_filled_state_shares": {"Si": 0.0, "O": 0.95, "Hf": 0.04, "Ba": 0.01, "Sr": 0.0}, "lowest_empty_state_shares": {"Si": 0.05, "O": 0.54, "Hf": 0.36, "Ba": 0.04, "Sr": 0.01}, "threshold_shift_V": -1.552, "largest_force_left_eV_per_angstrom": 0.276, "dopants": {"Ba": {"effective_coordination_number": 4.77, "oxygen_bond_angstrom": 2.684, "share_of_its_oxygens_on_Si": 0.38, "share_of_its_oxygens_on_Hf": 0.69}, "Sr": {"effective_coordination_number": 5.84, "oxygen_bond_angstrom": 2.586, "share_of_its_oxygens_on_Si": 0.62, "share_of_its_oxygens_on_Hf": 0.46}}, "Si_O_Si_bridges": 44, "oxygens_on_one_Si": 8, "O_O_bonds": 0}, "structure_from_the_learned_potentials": {"cell_angstrom": [10.5, 10.5, 30.0], "elements": "Si Si Si Si O Si O O O O O O O O Si O Si O O O O Si Si O Si O Si Si O Si O Si O O Si O O Si Si O Si O O O Si O Si O O O O O O O O Si O O O Si O O O O O O Si O O O Si O O O O Hf Hf Hf O O Hf O Hf O Hf O O Hf O O Hf Hf O O Hf Hf O O Hf Hf O O O O Hf O O Hf O Hf O O Hf O O O O O O O Hf O O O O Hf Hf O O O O O Hf Hf O O O O O O O O Hf Hf O O O Ba Ba Ba Ba O O O Sr Ba O Ba O Sr", "tags": "1011010101001010100110011001000000101001000111001101111100101101010111101222222221111221111221211111112211122121212122121112112122111222121222221111111111111111", "positions_angstrom": [[4.628, 0.664, 14.197], [0.029, 0.477, 6.462], [5.096, 1.188, 11.16], [1.367, 1.105, 10.154], [0.359, 4.674, 5.823], [9.485, 2.651, 11.218], [9.82, 3.483, 7.845], [9.022, 1.216, 11.901], [0.684, 6.24, 8.032], [6.207, 0.3, 14.56], [0.181, 1.954, 5.81], [3.672, 9.9, 8.114], [0.049, 7.474, 10.261], [10.15, 7.222, 5.834], [4.439, 3.949, 9.709], [7.643, 7.976, 5.912], [10.331, 6.119, 9.37], [6.54, 6.491, 7.71], [8.519, 3.264, 5.542], [4.496, 10.366, 10.483], [1.068, 8.624, 12.447], [5.299, 6.483, 8.722], [2.772, 0.63, 7.513], [1.789, 4.07, 12.529], [7.34, 9.642, 14.221], [7.267, 3.893, 7.764], [9.726, 9.904, 8.983], [1.837, 4.961, 11.158], [4.418, 3.445, 8.213], [9.18, 8.419, 6.338], [9.658, 9.838, 5.662], [4.358, 3.107, 6.643], [4.987, 6.878, 5.631], [2.139, 1.494, 8.741], [0.445, 4.139, 13.562], [1.559, 10.446, 6.67], [3.611, 9.931, 14.29], [0.732, 6.16, 6.402], [6.57, 6.749, 6.121], [5.092, 7.968, 9.401], [3.713, 6.039, 6.294], [9.44, 8.628, 7.957], [3.912, 6.239, 7.898], [4.861, 2.723, 10.661], [3.976, 9.163, 9.53], [2.168, 6.498, 11.54], [8.556, 4.02, 8.719], [9.779, 0.637, 7.906], [4.721, 1.363, 12.718], [6.679, 1.021, 10.961], [2.232, 6.563, 5.901], [0.254, 2.291, 10.317], [5.409, 5.268, 9.811], [7.545, 9.56, 12.529], [8.402, 3.285, 10.169], [7.929, 0.119, 11.365], [7.074, 5.351, 5.471], [8.817, 5.601, 9.042], [7.769, 5.708, 14.915], [9.993, 3.36, 6.234], [0.429, 4.969, 10.366], [2.137, 0.996, 11.515], [3.708, 4.437, 5.946], [0.565, 10.153, 9.854], [3.584, 1.677, 6.554], [9.721, 3.591, 12.532], [7.146, 3.866, 6.14], [2.981, 4.364, 10.231], [2.619, 8.536, 10.135], [8.49, 9.881, 10.039], [1.44, 7.939, 11.071], [5.812, 2.971, 5.909], [1.143, 8.289, 20.638], [0.753, 6.592, 24.476], [7.757, 6.592, 24.469], [4.256, 10.473, 22.998], [6.006, 2.638, 24.099], [7.756, 10.475, 23.0], [6.006, 4.108, 22.706], [9.508, 6.637, 22.513], [9.505, 2.637, 24.106], [6.644, 9.375, 18.124], [4.359, 3.326, 16.792], [6.796, 4.36, 20.001], [3.299, 7.732, 20.814], [6.007, 6.636, 22.513], [9.506, 4.109, 22.715], [5.864, 6.271, 15.245], [2.877, 7.382, 18.91], [4.024, 2.86, 20.333], [6.155, 9.909, 19.871], [7.756, 5.223, 22.996], [7.752, 3.785, 24.526], [0.913, 5.086, 20.942], [0.756, 5.225, 23.002], [6.054, 6.148, 19.373], [4.817, 0.826, 18.901], [7.849, 9.423, 20.97], [1.172, 3.348, 16.864], [3.013, 1.106, 19.785], [9.866, 2.971, 17.455], [6.084, 2.809, 17.615], [2.502, 1.389, 22.516], [2.505, 9.361, 22.715], [1.188, 8.592, 18.613], [2.135, 10.277, 18.507], [2.703, 2.297, 17.542], [0.754, 10.475, 23.002], [6.008, 1.385, 22.516], [2.767, 6.154, 17.196], [2.502, 6.64, 22.518], [2.695, 4.545, 15.885], [4.256, 5.224, 22.997], [6.362, 6.374, 17.454], [4.258, 6.59, 24.472], [3.98, 10.035, 20.894], [9.505, 9.36, 22.71], [4.257, 3.783, 24.524], [1.439, 4.818, 18.232], [6.007, 9.358, 22.709], [5.904, 2.626, 19.587], [7.199, 1.271, 20.047], [3.984, 5.702, 20.817], [0.755, 1.343, 24.477], [7.948, 6.772, 19.935], [9.205, 8.039, 20.687], [2.506, 2.637, 24.102], [4.106, 4.848, 18.256], [7.754, 9.034, 24.526], [0.753, 9.035, 24.527], [9.737, 8.705, 18.893], [1.51, 2.47, 20.004], [2.461, 4.292, 19.994], [2.504, 7.888, 24.103], [4.256, 9.032, 24.526], [0.756, 3.785, 24.529], [0.239, 5.661, 13.914], [7.756, 1.342, 24.475], [5.231, 7.942, 20.066], [4.255, 1.341, 24.471], [2.506, 4.11, 22.713], [9.505, 1.388, 22.519], [6.006, 7.886, 24.099], [9.505, 7.886, 24.099], [1.276, 7.549, 16.874], [4.048, 7.147, 16.039], [0.58, 3.059, 14.766], [0.874, 0.351, 13.635], [8.411, 7.918, 16.915], [4.426, 9.611, 16.931], [9.488, 3.012, 20.039], [6.715, 8.231, 14.706], [8.797, 9.893, 14.809], [5.456, 4.282, 15.42], [4.164, 3.854, 13.445], [8.725, 6.802, 12.978], [4.841, 6.131, 13.547], [7.95, 3.27, 15.832], [4.201, 1.871, 15.183], [2.883, 7.473, 13.9]]}, "structure_after_r2SCAN": {"cell_angstrom": [10.5, 10.5, 30.0], "elements": "Si Si Si Si O Si O O O O O O O O Si O Si O O O O Si Si O Si O Si Si O Si O Si O O Si O O Si Si O Si O O O Si O Si O O O O O O O O Si O O O Si O O O O O O Si O O O Si O O O O Hf Hf Hf O O Hf O Hf O Hf O O Hf O O Hf Hf O O Hf Hf O O Hf Hf O O O O Hf O O Hf O Hf O O Hf O O O O O O O Hf O O O O Hf Hf O O O O O Hf Hf O O O O O O O O Hf Hf O O O Ba Ba Ba Ba O O O Sr Ba O Ba O Sr", "tags": "1011010101001010100110011001000000101001000111001101111100101101010111101222222221111221111221211111112211122121212122121112112122111222121222221111111111111111", "positions_angstrom": [[4.694, 0.441, 14.104], [0.029, 0.477, 6.462], [5.178, 1.138, 11.099], [1.377, 1.089, 10.159], [0.359, 4.674, 5.823], [9.492, 2.648, 11.213], [9.82, 3.483, 7.845], [9.029, 1.23, 11.926], [0.684, 6.24, 8.032], [6.242, 0.066, 14.574], [0.181, 1.954, 5.81], [3.672, 9.9, 8.114], [0.079, 7.455, 10.273], [10.15, 7.222, 5.834], [4.483, 3.928, 9.714], [7.643, 7.976, 5.912], [10.34, 6.111, 9.376], [6.54, 6.491, 7.71], [8.519, 3.264, 5.542], [4.536, 10.341, 10.435], [1.103, 8.563, 12.477], [5.299, 6.483, 8.722], [2.772, 0.63, 7.513], [1.797, 4.011, 12.466], [7.439, 9.479, 14.211], [7.267, 3.893, 7.764], [9.726, 9.904, 8.983], [1.865, 4.927, 11.123], [4.418, 3.445, 8.213], [9.18, 8.419, 6.338], [9.658, 9.838, 5.662], [4.358, 3.107, 6.643], [4.987, 6.878, 5.631], [2.139, 1.494, 8.741], [0.465, 4.131, 13.497], [1.559, 10.446, 6.67], [3.681, 9.707, 14.195], [0.732, 6.16, 6.402], [6.57, 6.749, 6.121], [5.1, 7.96, 9.393], [3.713, 6.039, 6.294], [9.44, 8.628, 7.957], [3.912, 6.239, 7.898], [4.913, 2.689, 10.651], [3.975, 9.144, 9.521], [2.202, 6.453, 11.521], [8.556, 4.02, 8.719], [9.779, 0.637, 7.906], [4.861, 1.198, 12.661], [6.752, 0.982, 10.857], [2.232, 6.563, 5.901], [0.258, 2.267, 10.318], [5.442, 5.257, 9.797], [7.597, 9.52, 12.513], [8.404, 3.262, 10.15], [7.977, 0.1, 11.377], [7.074, 5.351, 5.471], [8.817, 5.601, 9.042], [7.878, 5.44, 14.679], [9.993, 3.36, 6.234], [0.469, 4.939, 10.311], [2.171, 0.971, 11.505], [3.708, 4.437, 5.946], [0.583, 10.146, 9.824], [3.584, 1.677, 6.554], [9.717, 3.668, 12.461], [7.146, 3.866, 6.14], [3.028, 4.333, 10.223], [2.627, 8.518, 10.134], [8.534, 9.844, 10.06], [1.478, 7.897, 11.098], [5.812, 2.971, 5.909], [1.217, 7.993, 20.74], [1.157, 5.831, 24.413], [8.16, 5.83, 24.406], [4.66, 9.712, 22.935], [6.409, 1.876, 24.036], [8.159, 9.714, 22.937], [6.409, 3.347, 22.643], [9.911, 5.875, 22.45], [9.908, 1.876, 24.042], [6.821, 8.911, 18.047], [4.432, 3.032, 16.625], [7.203, 3.791, 19.797], [3.85, 7.075, 20.817], [6.41, 5.874, 22.45], [9.91, 3.347, 22.652], [6.011, 6.02, 15.152], [3.048, 6.925, 19.052], [4.378, 2.4, 20.328], [6.481, 9.436, 19.83], [8.16, 4.461, 22.933], [8.155, 3.024, 24.463], [1.29, 4.487, 20.886], [1.16, 4.463, 22.938], [6.598, 5.64, 19.269], [5.049, 0.327, 19.036], [8.223, 8.986, 20.888], [1.248, 3.205, 16.699], [3.372, 0.611, 20.165], [10.005, 2.667, 17.35], [6.088, 2.264, 17.404], [2.906, 0.627, 22.453], [2.908, 8.6, 22.652], [1.5, 8.302, 18.73], [2.473, 9.96, 18.727], [2.706, 2.042, 17.155], [1.157, 9.714, 22.938], [6.411, 0.624, 22.453], [3.002, 5.875, 17.203], [2.905, 5.878, 22.455], [2.804, 4.443, 15.731], [4.659, 4.462, 22.934], [6.782, 5.84, 17.344], [4.661, 5.828, 24.408], [4.44, 9.327, 20.896], [9.908, 8.598, 22.647], [4.66, 3.021, 24.461], [1.634, 4.524, 18.164], [6.41, 8.596, 22.646], [6.177, 2.125, 19.386], [7.515, 0.801, 19.805], [4.401, 5.09, 20.727], [1.159, 0.581, 24.413], [8.406, 6.308, 19.783], [9.621, 7.608, 20.635], [2.909, 1.876, 24.038], [4.254, 4.427, 18.143], [8.158, 8.272, 24.463], [1.156, 8.274, 24.464], [10.031, 8.369, 18.824], [1.899, 1.968, 19.93], [2.788, 3.799, 19.848], [2.908, 7.126, 24.04], [4.66, 8.271, 24.462], [1.159, 3.024, 24.466], [0.371, 5.659, 13.885], [8.159, 0.581, 24.412], [5.667, 7.325, 20.014], [4.658, 0.579, 24.407], [2.909, 3.348, 22.649], [9.908, 0.627, 22.456], [6.41, 7.124, 24.036], [9.908, 7.125, 24.036], [1.65, 7.405, 16.887], [4.354, 6.912, 16.143], [0.565, 3.003, 14.642], [1.024, 0.277, 13.708], [8.681, 7.613, 16.848], [4.602, 9.457, 16.902], [9.817, 2.346, 19.94], [6.908, 8.008, 14.622], [8.889, 9.792, 14.787], [5.565, 4.035, 15.313], [4.179, 3.688, 13.383], [8.802, 6.737, 12.887], [4.857, 5.964, 13.541], [8.042, 3.055, 15.784], [4.212, 1.673, 15.01], [2.855, 7.23, 14.053]]}, "run_times": ["melt and quench of 2 cells with the learned potential PET-MAD, 64 runs (160 atoms): 3,698 to 8,943 s each on 4 vCPUs (AMD EPYC, Intel Xeon).", "r²SCAN relaxation, 128 runs (160 atoms): 133 to 767 s each on 16 vCPUs (AMD EPYC, Intel Xeon).", "HSE06 single point, 4 runs (160 atoms): 456 to 1,087 s each on 16 vCPUs (AMD EPYC, Intel Xeon)."]}